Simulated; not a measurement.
{"formula": "Na2Tl3PuO6", "space_group": "C2/m", "property": "relaxed structure and formation energy", "method": {"name": "r²SCAN+U (U = 1 eV on Pu)", "program": "dft", "known_error": "On 18 oxides and halides of Np and Pu in our tests, each left out of the fit of its elements' energies, it missed measured formation enthalpies by 0.04 eV per atom on average, but, partly against estimated enthalpies, it put some halides 0.05 to 0.27 too low."}, "notes": ["A learned potential took the relaxation's first steps, and DFT finished it. No distortion of lower symmetry was looked for, except any that an order of spins or orbitals brings, so the crystal may be unstable against one.", "The values with spin–orbit coupling rest on a further run, with no atom moved and the spins started along c. All the others leave it out.", "The hull is built from a list of measured and predicted phases of these elements, in the same method. Most of those were relaxed by a learned potential and then loosely by DFT, which in a few left the potential's cell as it was.", "The energies of the metals with a U, and of O₂, F₂ and Cl₂, each have a shift that is fitted to measured formation enthalpies.", "The density takes Pu's mass number as 244.", "A label such as Tl1 counts that element's sites, in the structure's order.", "The formation energy is relative to bcc Na, hcp Tl, Pu's fitted energy and O₂'s fitted energy.", "Our list of phases has no other structure of this formula, so none was compared.", "The moments on plutonium are the spins alone, without the orbital moment, which opposes the spin and is usually as large or larger. The real moments on plutonium, and their order, may be quite different, or they may vanish.", "Plutonium has no stable isotope, so this crystal is radioactive.", "Its gap is called direct or indirect in the zone of the magnetic cell, which is twice as large as the crystal's primitive cell and folds its bands.", "The formation energy isn't corrected for spin–orbit coupling.", "In our tests on NpO₂ and PuO₂, the gap in r²SCAN+U was 0.9 to 1.4 eV too narrow (against the measured gaps in McCleskey et al., J. Appl. Phys. 113, 013515, 2013).", "With spin–orbit coupling a gap in r²SCAN+U is usually too narrow, so it needn't be nearer the real one than the gap without.", "r²SCAN+U can choose the wrong magnetic order, or give one to a crystal that really has none."], "caution": "Some of these results are doubtful; see the notes after them.", "structure": {"cell": {"a": 6.059, "b": 10.489, "c": 6.479, "beta": 105.47}, "sites": [["Na", "4g", 0, 0.1674, 0], ["Tl", "2c", 0, 0, 0.5], ["Tl", "4h", 0, 0.3311, 0.5], ["Pu", "2b", 0, 0.5, 0], ["O", "4i", 0.299, 0, 0.2238], ["O", "8j", 0.1977, 0.3665, 0.1653]], "relaxed_in": "r²SCAN+U (U = 1 eV on Pu)", "before_relaxation": {"source": "a calculated one from the Alexandria database", "space_group": "C2/m", "cell": {"a": 6.128, "b": 10.693, "c": 6.551, "beta": 105.63}, "sites": [["Na", "4g", 0, 0.168, 0], ["Tl", "2c", 0, 0, 0.5], ["Tl", "4h", 0, 0.3328, 0.5], ["Pu", "2b", 0, 0.5, 0], ["O", "4i", 0.2988, 0, 0.2167], ["O", "8j", 0.1976, 0.3671, 0.1683]]}}, "values": {"formation_energy_eV_per_atom": -1.681, "energy_above_hull_meV_per_atom": 108, "band_gap_eV": 1.35, "gap_is_direct": true, "least_direct_gap_eV": 1.35, "density_g_per_cm3": 8.36, "volume_Å3_per_atom": 16.54, "magnetic_order": "antiferromagnetic", "kind_of_order_is_decided_in_this_method": true, "net_moment_μB_per_formula_unit": 0.0, "band_gap_with_spin_orbit_eV": 1.16, "dimensions_of_bonding": 3, "is_polar": false, "nearest_neighbours_Å": {"Pu–O": 1.96, "Na–O": 2.38, "Tl–O": 2.58}, "neighbours": {"Na": "6 O (2 at 2.38, 2 at 2.50 and 2 at 2.66 Å)", "Tl1": "6 O (4 at 2.81 and 2 at 2.87 Å) and 6 Tl (2 at 3.47 and 4 at 3.51 Å)", "Tl2": "4 O (2 at 2.58 and 2 at 2.77 Å) and 6 Tl (3 at 3.47, 2 at 3.51 and 1 at 3.54 Å) [2 more O at 3.20 Å]", "Pu": "6 O (4 at 1.96 and 2 at 2.13 Å) [PuO₆ octahedron]", "O1": "1 Pu at 2.13 Å, 3 Tl (2 at 2.58 and 1 at 2.87 Å) and 2 Na at 2.66 Å", "O2": "1 Pu at 1.96 Å, 2 Na at 2.38 and 2.50 Å and 2 Tl at 2.77 and 2.81 Å"}, "shortest_distances_of_other_pairs_Å": {"Na–Pu": 3.49, "Na–Na": 3.49, "Na–Tl": 3.67, "Tl–Pu": 3.69}, "lowest_mixture_of_other_formulas": [{"formula": "NaTlO2", "space_group": "R-3m", "share_of_atoms": 0.467, "formation_energy_eV_per_atom": -1.286, "structure_is_from": "the Materials Project"}, {"formula": "PuO2", "space_group": "Fm-3m", "share_of_atoms": 0.2, "formation_energy_eV_per_atom": -3.613, "structure_is_from": "the Materials Project"}, {"formula": "Tl2O", "space_group": "R-3m", "share_of_atoms": 0.2, "formation_energy_eV_per_atom": -0.713, "structure_is_from": "the Materials Project"}, {"formula": "Na3PuO4", "space_group": "Fmmm", "share_of_atoms": 0.133, "formation_energy_eV_per_atom": -2.429}], "energy_above_that_mixture_meV_per_atom": 108}, "notes_on_the_results": {"notes": ["Through its 6 O, Na shares edges with 3 Na, 2 Tl and 3 Pu, and corners with 10 Tl. Through its 6 O, Tl1 shares edges with 4 Na, 4 Tl and 2 Pu, and corners with 4 Na and 2 Pu. Through its 4 O, Tl2 shares edges with 3 Tl and 2 Pu, and corners with 8 Na. Through its 6 O, Pu shares edges with 6 Na and 6 Tl, and corners with 2 Tl.", "Occupations of the f shells' natural orbitals, out of 1 for each spin, with U = 1 eV on Pu: Pu, majority 0.99, 0.55 × 2, 0.46, 0.24, 0.22, 0.20 and minority 0.40, 0.39, 0.28, 0.21, 0.19, 0.18, 0.00. These 5f orbitals are found without spin–orbit coupling, which would mix them, so the real states are combinations of them.", "The electrons with a U may settle in several states, and this is the lowest that a search found in this cell."]}, "run_times": {"relaxation_and_ground_state": ["The learned potential PET-OMat, first guess at the structure, which DFT may not use (12 atoms): 9 s on 4 vCPUs (AMD EPYC).", "r²SCAN+U single point, 7 runs: from 13 s (12 atoms, 60 k-points, light settings) to 42 s (24 atoms, 12 k-points, spin-polarised, light settings) on 4 vCPUs (Intel Xeon), summing to 3.5 min.", "r²SCAN+U single point, 6 runs (spin-polarised): from 12 s to 69 s (both of those: 24 atoms, 32 k-points, light settings) on 16 vCPUs, summing to 3.4 min.", "r²SCAN+U search for the lowest filling of the orbitals, 2 runs (spin-polarised, light settings): 34 s (24 atoms, 9 k-points) and 57 s (12 atoms, 18 k-points) on 4 vCPUs (Intel Xeon).", "r²SCAN+U relaxation, 4 runs (spin-polarised): from 41 s (12 atoms, 192 k-points, 2 steps) to 1.8 min (24 atoms, 96 k-points, 2 steps) on 16 vCPUs (Intel Xeon), summing to 5.1 min.", "r²SCAN+U single point with band energies, 3 runs (24 atoms, spin-polarised): from 37 s (24 k-points, bands at 8 k-points) to 1.7 min (96 k-points, bands at 80 k-points) on 16 vCPUs (Intel Xeon), summing to 3.5 min.", "r²SCAN+U+SOC single point with band energies, 2 runs (24 atoms, 24 k-points): 66 s (bands at 8 k-points) and 6.0 min (with a search for the band edges over many further k-points) on 16 vCPUs (AMD EPYC).", "Together these used 5.4 vCPU-hours."]}}